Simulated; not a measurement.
{"formula": "Ba5Ru2O9Br2", "space_group": "P6_3/mmc", "property": "lattice thermal conductivity", "of": {"temperature_K": 300}, "method": {"name": "the phonons' Boltzmann equation with three-phonon, four-phonon and isotope scattering but none by spins, and wave-like tunnelling between branches, on forces from r²SCAN", "program": "The DFT code, phono3py 4.13 and FourPhonon 1.3, with our own scripts for the force constants", "known_error": "In our test of r²SCAN near 300 K on 44 crystals that are bonded in three dimensions, it lay typically 13% above single crystals' measured values and 50% above polycrystals', and one in ten was off by a factor of 2. None of those was a metal or a magnet, or held hydrogen."}, "notes": ["The crystal is taken as perfectly ordered, and any mixing of its elements on one kind of site, as in a solid solution, would usually lower the conductivity, and greatly if their masses differ widely.", "The conductivity is a mean over directions, for the perfect lattice as it is at 0 K, whether or not that survives to this temperature.", "The force constants were fitted to the forces in 20 randomly displaced supercells, with Born charges found by perturbation theory with PBEsol+U, on the crystal as relaxed in that, with a U of 3.5 eV on Ru.", "The strongest bonds set the cubic forces' share, which says little of a loosely held atom.", "The carriers' medians are weighted by the heat that each mode carries, and that of the free path needn't be the product of the other two. These medians follow whichever modes still carry the heat, so more scattering can raise them.", "The carriers' speed along a direction is only its part that way, and the figures that name no direction are of the mean.", "Branches are counted from the lowest at each wavevector.", "The phonons' mesh has 147 wavevectors, and a listed mode's share of the heat is that of all its equivalent wavevectors together. The modes nearest Γ also stand for the longer waves that the mesh misses, so their shares, and those of the lowest frequencies, depend on the mesh.", "Tunnelling between branches is in the conductivity, and is left out of the shares of the heat and of the medians.", "An element's sites are numbered in the order in which the structure lists them.", "The heat capacity and the diffusivity too are the vibrations' alone.", "Wavevectors q are in the reciprocal axes of the conventional cell.", "The remaining notes are on the crystal's structure and ground state.", "r²SCAN can choose the wrong magnetic order, or give one to a crystal that really has none."], "caution": "Some of these results are doubtful; see the notes after them.", "structure": {"cell": {"a": 5.847, "c": 25.781}, "sites": [["Ba", "2c", "1/3", "2/3", 0.25], ["Ba", "4f", "1/3", "2/3", 0.0873], ["Ba", "4f", "1/3", "2/3", 0.6735], ["Ru", "4e", 0, 0, 0.1955], ["O", "6h", 0.8493, 0.6986, 0.25], ["O", "12k", 0.1598, 0.3196, 0.1588], ["Br", "4f", "1/3", "2/3", 0.546]], "relaxed_in": "r²SCAN", "starting_structure": "a calculated one from the Materials Project"}, "values": {"conductivity_W_per_m_K": 1.2, "conductivity_by_axis_W_per_m_K": {"a": 1.5, "b": 1.5, "c": 0.69}, "isotopically_pure_conductivity_W_per_m_K": 1.2, "conductivity_in_100_nm_grains_W_per_m_K": 1.1, "conductivity_by_axis_within_one_100_nm_grain_W_per_m_K": {"a": 1.3, "b": 1.3, "c": 0.58}, "frequency_below_which_heat_is_carried_in_100_nm_grains_cm-1": {"50%": 47, "90%": 341}, "percent_of_heat_by_the_lowest_three_branches_in_100_nm_grains": 30, "lattice_thermal_diffusivity_mm2_per_s": 0.73, "isochoric_heat_capacity_MJ_per_m3_K": 1.67, "heat_carriers": {"median_free_path_nm": 12, "median_speed_km_per_s": 1.9, "median_lifetime_ps": 6.3, "percent_of_heat_capacity_that_carries_half_the_heat": 1.2}, "heat_carriers_along_the_best_direction": {"median_speed_km_per_s": 1.8, "median_lifetime_ps": 6.2, "percent_of_heat_capacity_that_carries_half_the_heat": 0.72}, "heat_carriers_along_the_worst_direction": {"median_speed_km_per_s": 1.3, "median_lifetime_ps": 7.9, "percent_of_heat_capacity_that_carries_half_the_heat": 0.32}, "frequency_below_which_heat_is_carried_cm-1": {"50%": 42, "90%": 292}, "percent_of_heat_by_frequency_cm-1": {"0 to 100": 77, "100 to 200": 11, "200 to 300": 2, "300 to 400": 2, "400 to 500": 2, "500 to 600": 2, "over 600": 4}, "percent_of_heat_by_branch": {"1": 12, "2": 14, "3": 8, "4": 6, "5": 15, "6": 9, "7 to 108": 36}, "modes_that_carry_the_most_heat": [{"branch": 5, "at": "q = (1/7, 0, 1/3)", "equivalent_wavevectors": 12, "frequency_cm-1": 40, "speed_km_per_s": 3.3, "lifetime_ps": 8.0, "percent_of_heat": 6.9}, {"branch": 2, "at": "q = (1/7, 0, 1/3)", "equivalent_wavevectors": 12, "frequency_cm-1": 24, "speed_km_per_s": 2.2, "lifetime_ps": 16, "percent_of_heat": 6.2}, {"branch": 6, "at": "q = (1/7, 0, 1/3)", "equivalent_wavevectors": 12, "frequency_cm-1": 43, "speed_km_per_s": 3.2, "lifetime_ps": 8.7, "percent_of_heat": 4.3}, {"branch": 2, "at": "q = (1/7, 0, 0)", "equivalent_wavevectors": 6, "frequency_cm-1": 22, "speed_km_per_s": 2.2, "lifetime_ps": 18, "percent_of_heat": 4.1}, {"branch": 5, "at": "q = (1/7, 0, 0)", "equivalent_wavevectors": 6, "frequency_cm-1": 38, "speed_km_per_s": 3.2, "lifetime_ps": 7.9, "percent_of_heat": 3.8}, {"branch": 1, "at": "q = (1/7, 0, 1/3)", "equivalent_wavevectors": 12, "frequency_cm-1": 21, "speed_km_per_s": 1.9, "lifetime_ps": 12, "percent_of_heat": 3.6}, {"branch": 1, "at": "q = (1/7, 0, 0)", "equivalent_wavevectors": 6, "frequency_cm-1": 17, "speed_km_per_s": 2.1, "lifetime_ps": 14, "percent_of_heat": 3.0}, {"branch": 3, "at": "q = (1/7, 0, 1/3)", "equivalent_wavevectors": 12, "frequency_cm-1": 26, "speed_km_per_s": 2.1, "lifetime_ps": 13, "percent_of_heat": 2.8}], "heat_capacity_weighted_anharmonic_linewidth_percent_of_frequency": 2.6, "cubic_forces_at_classical_thermal_displacements_percent_of_harmonic": 17, "four_phonon_percent_of_heat_carrying_phonons_scattering": 13, "tunnelling_percent_of_conductivity": 14}, "ground_state": {"method": "r²SCAN", "program": "dft", "energy_above_hull_meV_per_atom": 0, "magnetic_order": "antiferromagnetic"}, "notes_on_the_results": {"notes": ["The forces are those of the antiferromagnetic state that was calculated, at 0 K. Its spins then have less symmetry than the crystal, so the fit averages the force constants over their domains, and misses the harmonic forces by 0.1%. Heat that the spins carry is left out, and so is their scattering of phonons. That scattering would lower the lattice's part, above all where the spins are disordered. In our test at 300 K, MnF₂, MnO and MnTe, and NiO and Fe₂O₃ with a U, came out at 0.7 to 1.4 times their measured conductivities, but Cr₂O₃ at 3.4 times.", "The conductivity would be 16% higher without four-phonon scattering, and 1% lower in the relaxation-time approximation.", "Our own correction for the longest sound waves, which phono3py's mesh samples poorly, gives 10% of the conductivity.", "The grains' walls are taken to scatter every phonon. The conductivity in grains includes 0.18 W/(m K) of tunnelling, which was calculated again with the walls' scattering added to the modes' widths. The values by axis within one grain include tunnelling.", "Tunnelling isn't calculated again for the mean values without four-phonon scattering and with one isotope of each element, but is held at 0.18 W/(m K).", "By the fitted force constants, the lowest optical mode at Γ is 15 cm⁻¹, moving the atoms mostly perpendicular to c, with 62% of its kinetic energy on Ba (26% on Ba3 and 22% on Ba2), 19% on Ru and 14% on O; and the lowest mode of the waves that double the cell, at A, is 10 cm⁻¹, moving the atoms mostly perpendicular to c, with 59% of its kinetic energy on Ba (24% on Ba3 and 23% on Ba2), 18% on Ru, 13% on O and 10% on Br. Under 40 cm⁻¹ the fit can be off by tens of cm⁻¹, and can hide a weak instability. A mode can be low because its atoms are heavy, so these shares needn't show which atom is held most loosely.", "In its harmonic spectrum, by frozen waves, a mode at Γ or on the zone's boundary is too soft, beside the calculation's noise, to be sure of its frequency or that it's real.", "The remaining notes are on the crystal's structure and ground state.", "Without a U, the gap in r²SCAN of a compound with moments on an open d shell can be several times too narrow.", "The ground state leaves out spin–orbit coupling, which is strong on Ru, and can change or remove the moments, and with them the order and any gap."]}, "run_times": {"this_property": ["Drawing of randomly displaced supercells: 5 s on 4 vCPUs (AMD EPYC).", "r²SCAN single point, 20 runs (spin-polarised): from 2.4 min (216 atoms, 3 k-points) to 6.5 min (360 atoms, 2 k-points) on 16 vCPUs (AMD EPYC), summing to 95 min.", "r²SCAN single point, 4 runs (360 atoms, 4 k-points, spin-polarised): 5.2 to 8.6 min each on 32 vCPUs (Intel Xeon), summing to 30 min.", "PBEsol+U single point, 2 runs (72 atoms, spin-polarised): 21 s (8 k-points) and 43 s (30 k-points) on 16 vCPUs (AMD EPYC).", "PBEsol+U relaxation (72 atoms, 8 k-points, spin-polarised, 7 steps): 40 s on 16 vCPUs (AMD EPYC).", "PBEsol+U single point with band energies, 3 runs (72 atoms, 30 k-points, spin-polarised): from 51 s (bands at 7 k-points) to 2.0 min (bands at 35 k-points) on 16 vCPUs (AMD EPYC), summing to 4.0 min.", "PBEsol+U DFPT permittivity and Born charges with their ground state (72 atoms, 12 k-points, further k-points of its own for the field's response, spin-polarised): 3.5 min on 16 vCPUs (AMD EPYC).", "phono3py and FourPhonon, phonon Boltzmann transport with three-phonon scattering and randomly sampled four-phonon processes, after a fit of force constants to given forces (36 atoms, 147 three-phonon q-points): 5.6 min on 16 vCPUs (AMD EPYC).", "Together these used 45 vCPU-hours."]}}